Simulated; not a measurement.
{"formula": "Mg3Si2", "space_group": "P4/mbm", "property": "Bader charges", "method": {"name": "r²SCAN, with Bader's analysis of the density", "program": "our DFT code", "known_error": "In our tests on over 100 crystals, our DFT code's and VASP's mean charges of an element differed by 0.01 e in the median, and by about 0.3 e at most, in perchlorates, where our DFT code's match a calculation with all the electrons."}, "notes": ["Sites are numbered by element in the order of the structure's list, and are given only where an element's atoms differ by 0.05 e or more.", "A Bader charge is not an oxidation state: in a salt it's usually smaller, and in an alloy it also counts how the atoms share the space.", "Our own script averages the atoms' charges, and gives any maximum of the density on a bond between two like atoms of a non-metal or metalloid to those atoms.", "Electrons between the atoms, as in an electride, count as an atom's unless the density has a maximum there."], "values": {"mean_charges_e": {"Mg": 1.53, "Si": -2.29}, "charges_of_unlike_sites_e": {"Mg1": 1.48, "Mg2": 1.55}, "mean_basin_volumes_Å3": {"Mg": 7.2, "Si": 36.7}}, "structure": {"cell": {"a": 6.885, "c": 4.013}, "sites": [["Mg", "2a", 0, 0, 0], ["Mg", "4h", 0.1772, 0.6772, 0.5], ["Si", "4g", 0.3803, 0.8803, 0]], "relaxed_in": "r²SCAN", "starting_structure": "a calculated one from the Open Quantum Materials Database"}, "ground_state": {"method": "r²SCAN", "program": "our DFT code", "energy_above_hull_meV_per_atom": 125, "magnetic_order": "none"}, "run_times": {"this_property": ["Our DFT code, r²SCAN single point with Bader charges (10 atoms, 448 k-points): 17 s on 4 vCPUs (AMD EPYC)."]}}